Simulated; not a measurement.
{"material": "amorphous SiO₂/largely crystalline HfO₂ with an oxide layer of 75% Rb and 25% Nb", "family": "dipole layers between amorphous silica and largely crystalline hafnia", "design": {"dopant": "Nb", "codopant": "Rb", "share": 75}, "added_cations_1e14_per_cm2": {"Nb": 1.81, "Rb": 5.44}, "method": "Learned potentials made this structure. NEP89 quenched the two films, and PET-MAD relaxed them, and then, with every mass set to 25 u, melted the middle of the stack at 5000 K, held it at 3200 K for 4.5 ps, cooled it to 1400 K in 9 ps and then to 100 K, and relaxed it. r²SCAN at 500 eV (PAW, Γ point, dipole correction) then relaxed it for up to 12 steps, towards 0.12 eV/Å. Atoms tagged 0 stayed where the potentials put them, and those tagged 2 moved as one body. The undoped stacks' and crystalline oxides' values were calculated beforehand in the DFT code, with the same PAW files. A threshold shift is the vacuum step of a blank, which is the same stack with a layer of HfO₂, less this stack's.", "check_against_measurements": "This method missed its check: for six elements, differences between mean shifts were 0.32 V off, where 0.25 was allowed and predicting no change gives 0.44. That supports a large change's direction, and not its size. The other quantities are unchecked. No measured shift was compared for Nb. No measured shift was compared for Rb.", "limits": "There is no silicon channel, gate metal or fixed charge, and the layer was put at the interface by hand. The potentials have no explicit long-range electrostatics. PET-MAD's energies favour large dipoles more than r²SCAN's do, so it probably exaggerates differences between layers. The slab's free faces can set its gap. The melt's height is fixed by an assumed volume for each oxide, which the added thickness mostly repeats.", "note": "This is one small glass. Its step scatters from glass to glass by 0.6 to 1.2 V, depending on the layer, so only the mean of many is a prediction. A state's shares are as the DFT code divides it among the atoms, and another division would give other shares.", "zero_of_the_shifts": "The blank only adds HfO₂ to HfO₂, which should shift nothing, yet its vacuum step lies 0.26 ± 0.05 V from that of the stack with no layer, for an unknown cause. So the zero of these shifts is unsure by about that much, and those from the blank were mostly more negative than the measured ones.", "threshold_shift_of_all_cells_V": {"mean": -1.664, "standard_error": 0.115, "cells": 126, "mean_from_the_stack_with_no_layer": -1.396}, "r2SCAN": {"vacuum_step_hafnia_less_silica_eV": -0.181, "slab_gap_eV": 3.444, "highest_filled_state_shares": {"Si": 0.0, "O": 0.95, "Hf": 0.05, "Rb": 0.0, "Nb": 0.0}, "lowest_empty_state_shares": {"Si": 0.03, "O": 0.31, "Hf": 0.0, "Rb": 0.0, "Nb": 0.65}, "threshold_shift_V": -0.671, "largest_force_left_eV_per_angstrom": 0.193, "dopants": {"Nb": {"effective_coordination_number": 4.38, "oxygen_bond_angstrom": 1.906, "share_of_its_oxygens_on_Si": 0.4, "share_of_its_oxygens_on_Hf": 0.4}, "Rb": {"effective_coordination_number": 5.98, "oxygen_bond_angstrom": 2.972, "share_of_its_oxygens_on_Si": 0.48, "share_of_its_oxygens_on_Hf": 0.45}}, "Si_O_Si_bridges": 45, "oxygens_on_one_Si": 6, "O_O_bonds": 0}, "structure_from_the_learned_potentials": {"cell_angstrom": [10.5, 10.5, 30.0], "elements": "Si O Si O O O O O O Si O O O O Si Si O Si O Si O O O O Si O Si Si O O Si O O Si Si Si O O O Si O Si O O O Si Si Si Si O O O O O O O O O O O Si Si O O Si O O Si O O O O O O O Hf Hf O O Hf O O O Hf O O Hf O Hf O O Hf O Hf O O Hf Hf O O Hf O O Hf O O O O Hf Hf Hf O O O O O Hf O Hf O O O O O O O O Hf Hf O O O Hf Hf Hf O O O O O O Hf Hf O O Rb Nb Rb O Nb Rb Rb O Rb O Rb O O O O", "tags": "0001010000110101000111100111100111110110010100100001100100011101111000111121211111212121212121111122121121212222111221222221121112212212122212221111111111111111", "positions_angstrom": [[9.522, 5.212, 6.672], [1.116, 10.161, 7.882], [8.882, 2.516, 6.665], [1.718, 7.205, 12.272], [2.77, 6.05, 5.839], [5.059, 2.649, 13.605], [8.828, 3.955, 5.888], [6.67, 3.954, 9.238], [2.35, 8.626, 5.957], [1.227, 9.735, 6.292], [1.352, 4.747, 12.356], [7.384, 5.887, 12.348], [7.623, 1.512, 6.398], [4.113, 8.272, 10.278], [9.323, 7.994, 6.611], [3.494, 4.655, 9.358], [2.025, 3.406, 5.577], [4.542, 7.228, 9.122], [2.175, 1.933, 7.628], [10.283, 1.357, 11.31], [8.824, 1.224, 10.629], [0.785, 1.481, 10.0], [10.476, 2.638, 12.225], [5.944, 7.46, 8.304], [6.15, 8.318, 6.924], [2.171, 9.623, 11.724], [7.871, 7.405, 11.964], [9.595, 7.668, 9.697], [3.02, 0.256, 9.573], [8.635, 5.38, 8.039], [1.447, 2.0, 6.17], [7.006, 9.88, 10.584], [5.934, 2.117, 11.101], [6.244, 9.904, 12.003], [8.271, 4.51, 12.158], [0.338, 3.864, 13.267], [1.71, 0.561, 5.449], [4.152, 3.222, 9.726], [4.663, 10.193, 11.753], [3.375, 7.465, 6.408], [9.518, 6.581, 5.829], [6.257, 2.184, 12.722], [7.717, 8.217, 6.504], [4.657, 5.737, 9.669], [3.365, 7.484, 8.033], [2.111, 4.739, 6.553], [1.339, 5.982, 11.301], [8.258, 4.146, 9.014], [6.875, 0.624, 7.564], [3.033, 4.495, 7.848], [9.944, 7.774, 8.118], [6.765, 0.593, 12.979], [9.477, 4.775, 13.219], [5.924, 9.937, 7.016], [8.842, 2.826, 8.263], [9.663, 9.262, 10.155], [4.935, 7.755, 5.952], [0.576, 4.932, 7.051], [10.242, 9.147, 5.923], [0.144, 6.643, 10.381], [8.411, 10.315, 9.964], [5.71, 2.698, 9.638], [5.98, 1.523, 8.556], [8.128, 7.292, 10.33], [3.441, 9.689, 10.763], [8.762, 4.343, 10.58], [6.626, 8.367, 12.505], [1.67, 0.915, 8.78], [10.326, 1.927, 6.293], [8.086, 10.448, 8.409], [2.264, 5.246, 10.187], [0.917, 3.372, 14.636], [2.896, 7.886, 15.864], [4.835, 8.96, 20.821], [1.437, 4.683, 24.546], [4.577, 10.46, 19.314], [8.442, 6.128, 23.016], [6.558, 1.211, 18.612], [8.395, 8.72, 20.367], [10.118, 7.397, 20.304], [8.619, 3.481, 20.411], [1.4, 1.114, 20.965], [6.685, 2.292, 22.54], [10.283, 2.251, 20.366], [1.43, 2.24, 24.483], [3.8, 6.735, 18.356], [3.186, 3.535, 24.122], [1.512, 6.743, 20.807], [6.687, 3.542, 24.126], [1.171, 3.516, 19.901], [4.94, 9.934, 24.543], [2.869, 2.544, 20.396], [10.184, 7.535, 22.525], [3.341, 7.582, 20.367], [8.442, 0.903, 20.821], [3.368, 1.504, 18.851], [6.597, 7.827, 20.364], [6.549, 10.051, 16.912], [6.69, 10.262, 22.729], [8.443, 9.94, 24.54], [9.117, 10.099, 19.005], [3.19, 5.006, 22.731], [6.21, 9.17, 18.776], [6.9, 2.165, 20.46], [10.186, 10.261, 22.719], [4.468, 10.265, 17.163], [3.185, 2.285, 22.535], [0.155, 8.947, 19.204], [4.94, 0.877, 23.02], [10.19, 8.789, 24.109], [1.438, 0.874, 23.008], [10.179, 2.289, 22.529], [9.944, 1.354, 18.647], [3.145, 9.032, 18.926], [8.364, 6.26, 20.911], [8.438, 2.247, 24.492], [4.94, 6.124, 23.019], [6.726, 6.372, 18.85], [3.191, 8.787, 24.113], [6.7, 7.54, 22.534], [3.194, 7.534, 22.53], [3.192, 10.258, 22.722], [4.934, 4.686, 24.551], [6.755, 1.339, 16.001], [8.487, 9.664, 17.168], [1.439, 7.492, 24.478], [5.03, 1.297, 20.889], [4.989, 5.15, 18.804], [8.272, 5.042, 19.159], [8.45, 7.496, 24.491], [6.689, 5.013, 22.737], [6.426, 3.736, 19.29], [8.438, 0.881, 23.014], [1.439, 6.12, 23.012], [6.639, 2.879, 17.266], [4.933, 2.242, 24.496], [9.861, 6.151, 18.737], [4.945, 7.493, 24.489], [8.439, 4.69, 24.547], [10.189, 5.007, 22.726], [4.964, 6.383, 20.806], [6.695, 8.79, 24.119], [10.185, 3.536, 24.118], [1.441, 9.934, 24.533], [10.415, 0.138, 12.349], [2.941, 2.179, 12.116], [4.03, 8.307, 17.114], [1.345, 4.631, 17.426], [8.209, 4.042, 17.342], [0.585, 8.822, 12.675], [4.43, 6.533, 13.775], [9.214, 7.186, 15.961], [0.722, 8.998, 14.382], [3.428, 1.95, 15.782], [5.072, 4.078, 17.069], [9.587, 1.132, 15.148], [3.74, 4.227, 19.901], [5.731, 8.271, 16.195], [7.537, 3.206, 12.743], [9.265, 7.904, 12.648]]}, "structure_after_r2SCAN": {"cell_angstrom": [10.5, 10.5, 30.0], "elements": "Si O Si O O O O O O Si O O O O Si Si O Si O Si O O O O Si O Si Si O O Si O O Si Si Si O O O Si O Si O O O Si Si Si Si O O O O O O O O O O O Si Si O O Si O O Si O O O O O O O Hf Hf O O Hf O O O Hf O O Hf O Hf O O Hf O Hf O O Hf Hf O O Hf O O Hf O O O O Hf Hf Hf O O O O O Hf O Hf O O O O O O O O Hf Hf O O O Hf Hf Hf O O O O O O Hf Hf O O Rb Nb Rb O Nb Rb Rb O Rb O Rb O O O O", "tags": "0001010000110101000111100111100111110110010100100001100100011101111000111121211111212121212121111122121121212222111221222221121112212212122212221111111111111111", "positions_angstrom": [[9.522, 5.212, 6.672], [1.116, 10.161, 7.882], [8.882, 2.516, 6.665], [1.76, 7.292, 12.119], [2.77, 6.05, 5.839], [5.085, 2.492, 13.624], [8.828, 3.955, 5.888], [6.67, 3.954, 9.238], [2.35, 8.626, 5.957], [1.227, 9.735, 6.292], [1.329, 4.866, 12.465], [7.45, 5.906, 12.353], [7.623, 1.512, 6.398], [4.141, 8.306, 10.244], [9.323, 7.994, 6.611], [3.478, 4.639, 9.366], [2.025, 3.406, 5.577], [4.542, 7.228, 9.122], [2.175, 1.933, 7.628], [10.289, 1.38, 11.292], [8.825, 1.218, 10.626], [0.778, 1.48, 9.973], [10.526, 2.723, 12.093], [5.944, 7.46, 8.304], [6.15, 8.318, 6.924], [2.217, 9.712, 11.685], [7.956, 7.422, 11.994], [9.618, 7.668, 9.705], [3.052, 0.277, 9.537], [8.635, 5.38, 8.039], [1.447, 2.0, 6.17], [7.016, 9.845, 10.54], [5.922, 2.122, 11.084], [6.297, 9.879, 11.981], [8.289, 4.507, 12.156], [0.347, 3.842, 13.26], [1.71, 0.561, 5.449], [4.156, 3.214, 9.7], [4.718, 10.2, 11.739], [3.375, 7.465, 6.408], [9.518, 6.581, 5.829], [6.284, 2.128, 12.688], [7.717, 8.217, 6.504], [4.616, 5.742, 9.684], [3.365, 7.484, 8.033], [2.111, 4.739, 6.553], [1.345, 5.988, 11.297], [8.258, 4.146, 9.014], [6.875, 0.624, 7.564], [3.033, 4.495, 7.848], [9.944, 7.774, 8.118], [6.873, 0.588, 12.885], [9.465, 4.714, 13.251], [5.924, 9.937, 7.016], [8.842, 2.826, 8.263], [9.699, 9.27, 10.143], [4.935, 7.755, 5.952], [0.576, 4.932, 7.051], [10.242, 9.147, 5.923], [0.154, 6.592, 10.323], [8.429, 10.306, 9.96], [5.709, 2.7, 9.627], [5.98, 1.523, 8.556], [8.161, 7.309, 10.349], [3.497, 9.725, 10.739], [8.767, 4.342, 10.574], [6.726, 8.388, 12.529], [1.67, 0.915, 8.78], [10.326, 1.927, 6.293], [8.086, 10.448, 8.409], [2.235, 5.127, 10.235], [0.937, 3.244, 14.575], [2.916, 6.99, 15.732], [5.147, 8.018, 20.528], [1.714, 3.738, 24.25], [4.896, 9.532, 19.05], [8.719, 5.183, 22.72], [6.803, 0.252, 18.369], [8.666, 7.767, 20.113], [10.357, 6.432, 19.986], [8.901, 2.51, 20.048], [1.689, 0.154, 20.656], [6.962, 1.348, 22.244], [10.563, 1.262, 20.055], [1.707, 1.295, 24.187], [4.044, 5.832, 18.102], [3.463, 2.591, 23.826], [1.77, 5.843, 20.485], [6.964, 2.598, 23.83], [1.435, 2.513, 19.536], [5.217, 8.989, 24.246], [3.145, 1.598, 20.096], [10.461, 6.59, 22.229], [3.605, 6.67, 20.106], [8.713, -0.046, 20.516], [3.712, 0.606, 18.537], [6.882, 6.86, 20.075], [6.752, 9.033, 16.552], [6.967, 9.318, 22.433], [8.72, 8.995, 24.244], [9.287, 9.138, 18.698], [3.467, 4.062, 22.434], [6.492, 8.206, 18.45], [7.18, 1.236, 20.18], [10.464, 9.317, 22.422], [4.701, 9.329, 16.911], [3.462, 1.34, 22.238], [0.303, 7.923, 18.744], [5.217, -0.068, 22.724], [10.467, 7.844, 23.812], [1.715, -0.071, 22.711], [10.456, 1.344, 22.232], [10.237, 0.327, 18.34], [3.378, 8.14, 18.695], [8.631, 5.285, 20.589], [8.715, 1.302, 24.196], [5.217, 5.18, 22.723], [6.99, 5.423, 18.55], [3.468, 7.843, 23.816], [6.977, 6.596, 22.238], [3.471, 6.589, 22.234], [3.469, 9.314, 22.426], [5.211, 3.741, 24.254], [6.795, 0.385, 15.743], [8.702, 8.8, 16.825], [1.716, 6.547, 24.182], [5.292, 0.361, 20.608], [5.23, 4.237, 18.589], [8.524, 4.073, 18.808], [8.727, 6.552, 24.194], [6.966, 4.068, 22.44], [6.627, 2.807, 19.059], [8.715, -0.064, 22.718], [1.716, 5.175, 22.716], [6.723, 1.901, 17.031], [5.21, 1.298, 24.2], [10.127, 5.16, 18.431], [5.222, 6.548, 24.192], [8.716, 3.746, 24.251], [10.466, 4.062, 22.43], [5.236, 5.442, 20.517], [6.972, 7.845, 23.822], [10.462, 2.592, 23.822], [1.718, 8.989, 24.237], [10.455, 0.184, 12.346], [2.935, 2.2, 12.132], [4.165, 7.408, 16.887], [1.789, 3.92, 17.252], [8.362, 2.939, 17.059], [0.684, 8.879, 12.631], [5.04, 5.262, 14.074], [10.583, 6.853, 15.931], [1.015, 9.081, 14.319], [3.547, 0.939, 15.627], [5.224, 3.196, 16.843], [9.854, 0.849, 15.433], [3.926, 3.331, 19.636], [5.812, 7.31, 15.877], [7.473, 3.251, 12.73], [9.373, 7.915, 12.631]]}, "run_times": ["melt and quench of 2 cells with the learned potential PET-MAD, 64 runs (160 atoms): 2,134 to 6,205 s each on 4 vCPUs (AMD EPYC, Intel Xeon).", "r²SCAN relaxation, 126 runs (160 atoms): 122 to 906 s each on 16 vCPUs (AMD EPYC, Intel Xeon).", "HSE06 single point, 4 runs (160 atoms): 405 to 897 s each on 16 vCPUs (AMD EPYC, Intel Xeon)."]}